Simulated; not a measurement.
{"formula": "BaSr3Ir", "space_group": "Cmcm", "property": "relaxed structure and formation energy", "method": {"name": "r²SCAN+rVV10", "program": "our DFT code", "known_error": "On crystals of molecules or chains in our tests, it missed measured formation enthalpies by 0.07 eV per atom and volumes by 3% on average. Its competing phases and elements may have used any of our builds. Put on one zero, their energies agreed within 0.13 meV per atom in nine of ten, but about one magnetic run in fifty ended in another state."}, "notes": ["A learned potential took the relaxation's first steps, and DFT finished it. No distortion of lower symmetry was looked for, except any that an order of spins or orbitals brings, so the crystal may be unstable against one.", "The values with spin–orbit coupling rest on a further run, with no atom moved. All the others leave it out. In our tests on six compounds, our DFT code and VASP differed by 0.01 eV per atom on average in the coupling's effect on the formation energy.", "The hull is built from a list of measured and predicted phases of these elements, in the same method. Most of those were relaxed by a learned potential and then loosely by DFT, which in a few left the potential's cell as it was.", "In our tests the cohesive energies of 22 transition metals missed by 0.4 eV per atom on average, and a compound carries its elements' errors in proportion.", "The states at the Fermi level are averaged over about 0.1 eV.", "A label such as Sr1 counts that element's sites, in the structure's order.", "The formation energy is relative to bcc Ba, fcc Sr (ferromagnetic in r²SCAN+rVV10, unlike the real metal; the moments lower that metal by about 8 meV per Sr atom) and fcc Ir."], "caution": "Some of these results are doubtful; see the notes after them.", "values": {"formation_energy_eV_per_atom": -0.136, "energy_above_hull_meV_per_atom": 26, "cohesive_energy_eV_per_atom": 3.27, "band_gap_eV": 0.0, "states_at_fermi_level_per_eV_per_atom": 0.62, "unenhanced_sommerfeld_coefficient_mJ_per_K2_per_mol_of_atoms": 1.47, "density_g_per_cm3": 4.31, "volume_Å3_per_atom": 45.6, "magnetic_order": "none", "formation_energy_with_spin_orbit_eV_per_atom": -0.109, "band_gap_with_spin_orbit_eV": 0.0, "states_at_fermi_level_with_spin_orbit_per_eV_per_atom": 0.63, "dimensions_of_bonding": 1, "is_polar": false, "nearest_neighbours_Å": {"Ba–Ir": 2.83, "Sr–Ir": 2.91}, "neighbours": {"Ba": "1 Ir at 2.83 Å", "Sr1": "1 Ir at 2.91 Å", "Sr2": "2 Ir at 2.98 Å (100° apart)", "Ir": "1 Ba at 2.83 Å and 5 Sr (1 at 2.91 and 4 at 2.98 Å)"}, "shortest_distances_of_other_pairs_Å": {"Sr–Sr": 3.82}, "lowest_mixture_of_other_formulas": [{"formula": "Sr6Ir", "space_group": "Pnma", "share_of_atoms": 0.607, "formation_energy_eV_per_atom": -0.128, "structure_is_from": "Alexandria"}, {"formula": "Ba6Ir", "space_group": "Pnma", "share_of_atoms": 0.233, "formation_energy_eV_per_atom": -0.159, "structure_is_from": "Alexandria"}, {"formula": "SrIr", "space_group": "P6_3/mmc", "share_of_atoms": 0.16, "formation_energy_eV_per_atom": -0.297, "structure_is_by_analogy": true}], "energy_above_that_mixture_meV_per_atom": 26}, "structure": {"cell": {"a": 9.403, "b": 10.605, "c": 9.147}, "sites": [["Ba", "4c", 0, 0.2277, 0.25], ["Sr", "4c", 0, 0.7693, 0.25], ["Sr", "8e", 0.297, 0, 0], ["Ir", "4c", 0, 0.495, 0.25]], "relaxed_in": "r²SCAN+rVV10", "before_relaxation": {"source": "a calculated one from the Alexandria database", "space_group": "Cmcm", "cell": {"a": 9.338, "b": 10.774, "c": 9.191}, "sites": [["Ba", "4c", 0, 0.2265, 0.25], ["Sr", "4c", 0, 0.7692, 0.25], ["Sr", "8e", 0.2948, 0, 0], ["Ir", "4c", 0, 0.4998, 0.25]]}}, "notes_on_the_results": {"notes": ["The strongest bonds, judged by their lengths, form chains, and the shortest contact between those is Ba–Sr at 4.34 Å.", "Another structure of this formula, one from OQMD in space group P2_1, lies 10 meV per atom below the crystal. That structure has a formation energy of −0.147 eV per atom and 45.4 Å³ per atom, and is listed with 10 atoms in its primitive cell. On its own mesh of k-points, that structure's gap is zero in r²SCAN+rVV10.", "No moments survive from a start with parallel spins.", "The Ba–Sr contact of 4.34 Å isn't counted as a bond, but is at most 5% longer than the mean of the bonds in the metals Ba and Sr, so the crystal's bonding may well be three-dimensional after all."]}, "run_times": {"relaxation_and_ground_state": ["The learned potential PET-MAD, first guess at the structure, which DFT may not use (10 atoms): 8 s on 4 vCPUs (AMD EPYC).", "Our DFT code, r²SCAN+rVV10 single point, 2 runs (10 atoms): 20 s (72 k-points, light settings) and 69 s (32 k-points, spin-polarised) on 4 vCPUs (Intel Xeon).", "Our DFT code, r²SCAN+rVV10 single point (10 atoms, 72 k-points, spin-polarised, light settings): 15 s on 16 vCPUs (Intel Xeon).", "Our DFT code, r²SCAN+rVV10 relaxation, 2 runs (10 atoms): 22 s (96 k-points, 6 steps) and 26 s (192 k-points, 5 steps) on 16 vCPUs (Intel Xeon).", "Our DFT code, r²SCAN+rVV10 single point with band energies (10 atoms, 108 k-points, bands at 109 k-points): 16 s on 16 vCPUs (Intel Xeon).", "Our DFT code, r²SCAN+rVV10 single point with density of states (10 atoms, 48 k-points, 384-point k-mesh for the density of states): 16 s on 16 vCPUs (Intel Xeon).", "Our DFT code, r²SCAN+rVV10+SOC single point with density of states (10 atoms, 48 k-points, 384-point k-mesh for the density of states): 53 s on 16 vCPUs (Intel Xeon).", "Together these used 46 vCPU-minutes."]}}